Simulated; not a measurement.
{"formula": "Li2BaBe4O6", "space_group": "P4/ncc", "property": "lattice thermal conductivity", "of": {"temperature_K": 300}, "method": {"name": "the phonons' Boltzmann equation with three-phonon, four-phonon and isotope scattering, and wave-like tunnelling between branches, on forces from r²SCAN", "program": "The DFT code, phono3py 4.13 and FourPhonon 1.3, with our own scripts for the force constants", "known_error": "In our test of r²SCAN near 300 K on 44 crystals that are bonded in three dimensions, it lay typically 13% above single crystals' measured values and 50% above polycrystals', and one in ten was off by a factor of 2."}, "notes": ["The crystal is taken as perfectly ordered, and any mixing of its elements on one kind of site, as in a solid solution, would usually lower the conductivity, and greatly if their masses differ widely.", "The conductivity is a mean over directions, for the perfect lattice as it is at 0 K, whether or not that survives to this temperature.", "The force constants were fitted to the forces in 28 randomly displaced supercells, with Born charges found by perturbation theory with r²SCAN.", "The strongest bonds set the cubic forces' share, which says little of a loosely held atom.", "The carriers' medians are weighted by the heat that each mode carries, and that of the free path needn't be the product of the other two. These medians follow whichever modes still carry the heat, so more scattering can raise them.", "Branches are counted from the lowest at each wavevector.", "The phonons' mesh has 75 wavevectors, and a listed mode's share of the heat is that of all its equivalent wavevectors together. The modes nearest Γ also stand for the longer waves that the mesh misses, so their shares, and those of the lowest frequencies, depend on the mesh.", "Tunnelling between branches is in the conductivity, and is left out of the shares of the heat and of the medians.", "Wavevectors q are in the reciprocal axes of the conventional cell.", "The remaining notes are on the crystal's structure and ground state.", "The gap in r²SCAN is typically 20 to 30% too narrow, by our tests."], "values": {"conductivity_W_per_m_K": 4.8, "conductivity_by_axis_W_per_m_K": {"a": 5.0, "b": 5.0, "c": 4.2}, "isotopically_pure_conductivity_W_per_m_K": 4.8, "conductivity_in_100_nm_grains_W_per_m_K": 3.7, "frequency_below_which_heat_is_carried_in_100_nm_grains_cm-1": {"50%": 86, "90%": 407}, "percent_of_heat_by_the_lowest_three_branches_in_100_nm_grains": 50, "lattice_thermal_diffusivity_mm2_per_s": 1.6, "isochoric_heat_capacity_MJ_per_m3_K": 2.94, "heat_carriers": {"median_free_path_nm": 32, "median_speed_km_per_s": 2.9, "median_lifetime_ps": 10, "percent_of_heat_capacity_that_carries_half_the_heat": 0.53}, "frequency_below_which_heat_is_carried_cm-1": {"50%": 70, "90%": 321}, "percent_of_heat_by_frequency_cm-1": {"0 to 50": 18, "50 to 100": 49, "100 to 150": 3, "150 to 200": 5, "200 to 250": 8, "250 to 300": 7, "300 to 350": 3, "350 to 400": 2, "400 to 450": 3, "450 to 500": 1, "over 500": 4}, "percent_of_heat_by_branch": {"1": 24, "2": 23, "3": 17, "4": 1, "5": 0, "6": 0, "7 to 156": 35}, "modes_that_carry_the_most_heat": [{"branch": 3, "at": "q = (1/5, 0, 0)", "equivalent_wavevectors": 4, "frequency_cm-1": 72, "speed_km_per_s": 6.6, "lifetime_ps": 15, "percent_of_heat": 12.2}, {"branch": 1, "at": "q = (1/5, 0, 0)", "equivalent_wavevectors": 4, "frequency_cm-1": 33, "speed_km_per_s": 3.4, "lifetime_ps": 44, "percent_of_heat": 9.8}, {"branch": 2, "at": "q = (1/5, 0, 0)", "equivalent_wavevectors": 4, "frequency_cm-1": 42, "speed_km_per_s": 4.1, "lifetime_ps": 24, "percent_of_heat": 7.8}, {"branch": 2, "at": "q = (1/5, 0, 1/3)", "equivalent_wavevectors": 8, "frequency_cm-1": 64, "speed_km_per_s": 2.8, "lifetime_ps": 14, "percent_of_heat": 5.2}, {"branch": 1, "at": "q = (1/5, 0, 1/3)", "equivalent_wavevectors": 8, "frequency_cm-1": 60, "speed_km_per_s": 2.9, "lifetime_ps": 11, "percent_of_heat": 4.1}, {"branch": 2, "at": "q = (1/5, 1/5, 0)", "equivalent_wavevectors": 4, "frequency_cm-1": 62, "speed_km_per_s": 3.7, "lifetime_ps": 15, "percent_of_heat": 3.6}, {"branch": 3, "at": "q = (1/5, 1/5, 0)", "equivalent_wavevectors": 4, "frequency_cm-1": 86, "speed_km_per_s": 4.7, "lifetime_ps": 8.5, "percent_of_heat": 3.3}, {"branch": 1, "at": "q = (1/5, 1/5, 0)", "equivalent_wavevectors": 4, "frequency_cm-1": 56, "speed_km_per_s": 3.4, "lifetime_ps": 15, "percent_of_heat": 3.0}], "heat_capacity_weighted_anharmonic_linewidth_percent_of_frequency": 2.1, "cubic_forces_at_classical_thermal_displacements_percent_of_harmonic": 14, "four_phonon_percent_of_heat_carrying_phonons_scattering": 7, "tunnelling_percent_of_conductivity": 21}, "structure": {"origin_choice": 2, "cell": {"a": 7.265, "c": 8.869}, "sites": [["Li", "8f", 0.1351, 0.8649, 0.25], ["Ba", "4c", 0.25, 0.25, 0.1739], ["Be", "16g", 0.0336, 0.6205, 0.0773], ["O", "8f", 0.5972, 0.4028, 0.25], ["O", "16g", 0.0057, 0.6595, 0.546]], "relaxed_in": "r²SCAN", "starting_structure": "a calculated one from the Open Quantum Materials Database"}, "ground_state": {"method": "r²SCAN", "program": "dft", "energy_above_hull_meV_per_atom": 0, "magnetic_order": "none"}, "notes_on_the_results": {"notes": ["The conductivity would be 7% higher without four-phonon scattering, and unchanged in the relaxation-time approximation.", "Our own correction for the longest sound waves, which phono3py's mesh samples poorly, gives 15% of the conductivity.", "The grains' walls are taken to scatter every phonon. The conductivity in grains includes 0.98 W/(m K) of tunnelling, which was calculated again with the walls' scattering added to the modes' widths.", "Tunnelling isn't calculated again for the mean values without four-phonon scattering and with one isotope of each element, but is held at 0.98 W/(m K).", "By the fitted force constants, the lowest optical mode at Γ is 84 cm⁻¹, moving the atoms mostly perpendicular to c, with 78% of its kinetic energy on Ba and 12% on O; and the lowest mode of the waves that double the cell, at X, is 69 cm⁻¹, moving the atoms mostly perpendicular to c, with 72% of its kinetic energy on Ba and 17% on O. A mode can be low because its atoms are heavy, so these shares needn't show which atom is held most loosely.", "A separate calculation of its harmonic spectrum, by frozen waves, found no imaginary mode at its own wavevectors."]}, "run_times": {"this_property": ["Drawing of randomly displaced supercells: 4 s on 4 vCPUs (AMD EPYC).", "r²SCAN single point, 32 runs: from 14 s (156 atoms, 4 k-points) to 59 s (260 atoms, 4 k-points) on 16 vCPUs, summing to 16 min.", "r²SCAN DFPT permittivity and Born charges with their ground state (52 atoms, 36 k-points, further k-points of its own for the field's response): 23 s on 16 vCPUs (Intel Xeon).", "phono3py and FourPhonon, phonon Boltzmann transport with three-phonon scattering and randomly sampled four-phonon processes, after a fit of force constants to given forces (52 atoms, 75 three-phonon q-points): 5.2 min on 16 vCPUs (AMD EPYC).", "Together these used 5.7 vCPU-hours."]}}